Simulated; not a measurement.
{"formula": "ZnIn2CrF6", "space_group": "I4/mmm", "property": "dielectric response", "method": {"name": "r²SCAN+U (U = 1 eV on Cr) finite displacements for the vibrations and the Born charges, by forces and Berry phases, and HSE06 perturbation theory for the electronic permittivity, at 0 K, in its magnetic order", "program": "dft", "known_error": "In our tests of this method on magnetic insulators in which HSE06 gave a value, most of them with a U, the electronic permittivity was typically 5% from the measured one (12 crystals, whose mean errors reached 10%), and the static one typically 7% (15, many measured at room temperature, whose mean errors reached 21%)."}, "notes": ["Perturbation theory here doesn't take r²SCAN with spin, so the electronic permittivity is HSE06's, on the same structure.", "The indices and the reflectance, at normal incidence, hold well below the gap and above the vibrations, and the polarisability is by Clausius and Mossotti's relation. A single permittivity is a mean over directions, and the single index and the reflectance follow from the mean electronic permittivity. The principal indices are listed lowest first, and the birefringence is their spread.", "Tensors have x along a and y in the plane of a and b, and a Born tensor is that of the atom at its site's listed position, with a row for each direction of the field. An element's sites are numbered in the structure's order.", "The listed frequencies are harmonic, at Γ and transverse, with each degenerate set given once, and a negative one is imaginary. Stability away from Γ wasn't calculated.", "The remaining notes are on the crystal's structure and ground state.", "In our tests on five chlorides and bromides, the gap in r²SCAN with a U was up to 1.5 eV too narrow. We have tested no fluoride, whose gap may be several eV too narrow.", "r²SCAN+U can choose the wrong magnetic order, or give one to a crystal that really has none."], "caution": "Some of these results are doubtful; see the notes after them.", "values": {"static_permittivity": null, "electronic_permittivity": 3.51, "ionic_permittivity": null, "refractive_index": 1.87, "principal_refractive_indices": [1.85, 1.884, 1.884], "birefringence": 0.033, "reflectance_below_the_gap": 0.092, "electronic_polarisability_Å3_per_formula_unit": 16.0, "static_permittivity_tensor": null, "electronic_permittivity_tensor": [[3.55, 0, 0], [0, 3.55, 0], [0, 0, 3.42]], "born_charges_e": [{"site": "Zn", "mean": 2.54, "tensor": [[2.51, 0, 0], [0, 2.51, 0], [0, 0, 2.6]]}, {"site": "In", "mean": 2.11, "tensor": [[2.17, 0, 0], [0, 2.17, 0], [0, 0, 2.0]]}, {"site": "Cr", "mean": 2.34, "tensor": [[2.52, 0, 0], [0, 2.52, 0], [0, 0, 1.97]]}, {"site": "F1", "mean": -1.61, "tensor": [[-1.7, 0, 0], [0, -1.7, 0], [0, 0, -1.44]]}, {"site": "F2", "mean": -1.47, "tensor": [[-1.49, -0.21, 0], [-0.21, -1.49, 0], [0, 0, -1.42]]}], "infrared_active_frequencies_cm-1": [-42, 32, 127, 158, 163, 168, 244, 373, 462], "permittivity_that_each_adds": null, "other_optical_frequencies_cm-1": [-28, 36, 44, 61, 113, 144, 178, 274, 348, 503], "highest_polar_longitudinal_frequency_cm-1": 511}, "structure": {"cell": {"a": 5.75, "c": 8.913}, "sites": [["Zn", "2a", 0, 0, 0], ["In", "4d", 0, 0.5, 0.25], ["Cr", "2b", 0, 0, 0.5], ["F", "4e", 0, 0, 0.222], ["F", "8h", 0.2554, 0.2554, 0]], "relaxed_in": "r²SCAN+U (U = 1 eV on Cr)", "starting_structure": "a calculated one from the Alexandria database"}, "ground_state": {"method": "r²SCAN+U", "program": "dft", "energy_above_hull_meV_per_atom": 99, "magnetic_order": "ferromagnetic", "kind_of_order_is_decided_in_this_method": false}, "notes_on_the_results": {"notes": ["The static permittivity is too unsure to count as a result. A vibration at Γ is imaginary, at 42i cm⁻¹, so in r²SCAN+U the crystal would distort, unless zero-point motion or heat holds it. The ions' response holds only at a minimum. Moving the atoms along the vibration at 42i cm⁻¹ would lower the space group to Imm2 or Fmm2, or further, depending on how its components are combined. From the electrons and the real vibrations alone, the static permittivity would be 8.89 in the plane of a and b and 124 along c, with a mean of 47.3. That leaves out a polar vibration that came out imaginary or at zero, so a real crystal's value may be far higher for a field along that vibration's dipole.", "The lowest optical vibration's kinetic energy is 48% F and 44% In, and the highest one's 100% F.", "By site, the lowest vibration's kinetic energy is 44% In, 31% F1 and 17% F2.", "Where the gap without exact exchange is narrow or closed, as it is here, HSE06's electronic permittivity can be far off.", "The structure's symmetry forbids piezoelectricity.", "For comparison, the crystal was relaxed again and calculated wholly in PBEsol, with a U of 2.8 eV on Cr. Its volume there is 0.9% smaller. Its gap on the k-mesh is then 1.70 eV. That gives a mean electronic permittivity of 4.05 and no firm static one, with the lowest vibration at 31i cm⁻¹. That relaxation, and any run in PBEsol with phonons or Berry phases, count in this record's times, but not in its values.", "The remaining notes are on the crystal's structure and ground state.", "The magnetic order is undecided, since the lowest states are too close to rank with confidence.", "The gap depends on the order: in r²SCAN+U and on the same k-points, another state, with opposed spins and no net moment, has a gap that is 0.15 eV wider."]}, "run_times": {"this_property": ["r²SCAN+U finite-difference Γ-point phonons with their ground state (10 atoms, 5×5×5 k-mesh, spin-polarised): 61 s on 16 vCPUs (AMD EPYC).", "r²SCAN+U single point with Berry-phase polarisation, 12 runs (10 atoms, 5×5×5 k-mesh, spin-polarised): 11 to 59 s each on 4 vCPUs, summing to 6.1 min.", "r²SCAN+U single point with Berry-phase polarisation (10 atoms, 5×5×5 k-mesh, spin-polarised): 16 s on 16 vCPUs (AMD EPYC).", "HSE06 single point (10 atoms, 3×3×3 k-mesh, spin-polarised): 25 s on 16 vCPUs (AMD EPYC).", "HSE06 DFPT permittivity and Born charges with their ground state (10 atoms, 3×3×3 k-mesh, further k-points of its own for the field's response, spin-polarised): 3.6 min on 16 vCPUs (AMD EPYC).", "PBEsol+U single point, 4 runs (10 atoms, 75 k-points, spin-polarised): from 6 s (light settings) to 10 s on 4 vCPUs (AMD EPYC), summing to 29 s.", "PBEsol+U search for the lowest filling of the orbitals, 2 runs (10 atoms, 16 k-points, spin-polarised, light settings): 3 to 4 s each on 4 vCPUs (AMD EPYC).", "PBEsol+U relaxation (10 atoms, 75 k-points, spin-polarised, 7 steps): 14 s on 4 vCPUs (AMD EPYC).", "PBEsol+U relaxation (10 atoms, 245 k-points, spin-polarised, 2 steps): 7 s on 16 vCPUs (AMD EPYC).", "PBEsol+U single point with band energies, 2 runs (10 atoms, 245 k-points, spin-polarised): 12 s (bands at 20 k-points) and 17 s (bands at 61 k-points) on 4 vCPUs (AMD EPYC).", "PBEsol+U DFPT Γ-point phonons, permittivity and Born charges with their ground state (10 atoms, 5×5×5 k-mesh, further k-points of its own for the field's response, spin-polarised): 42 s on 16 vCPUs (AMD EPYC).", "Together these used 2.1 vCPU-hours."]}}